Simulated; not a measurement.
{"material": "amorphous Ge₃₇Se₄₉Te₁₄", "nominal_atomic_percent": {"Ge": 37.0, "Se": 49.0, "Te": 14.0}, "how_its_cells_were_made": "A learned potential (a NEP) cooled 6 melts of about 100 atoms (starting temperature 1200 K) at 0.7 K/ps, under 0.3 GPa, and another, PET-MAD, annealed them. VASP, in r²SCAN+rVV10 without spin, then relaxed each glass's atoms and volume at 0 K. The melts were cooled under a load, which was chosen to bring six trial glasses near their measured densities. So fast a quench leaves more disorder than a real glass has, and the composition may really crystallise or unmix.", "cells": 6, "density": {"method": "The volume that VASP's r²SCAN+rVV10 gave after the learned potential's quench.", "known_error": "It was about 4% under the measured density in 32 chalcogenide glasses and films.", "g_per_cm3": 4.59}, "thermal_conductivity": {"method": "Calculated by the harmonic theory of Allen and Feldman, in r²SCAN+rVV10 without spin, by our plane-wave PAW DFT code. That relaxed each cell's atoms again at its volume, to 0.003 eV/Å, and found its force constants by perturbation theory, at 300 eV and Γ. They were interpolated to 4×4×4 wavevectors, with the long-ranged forces of the Born charges. Those forces are left out in cell 5, where the filled and empty levels at that k-point, which may be a defect's, lie within 0.5 eV, and the levels there are smeared by 0.05 eV. A mode's diffusivity sums its couplings to the others by the heat flux, and we gave that sum's delta function a Gaussian's standard deviation of 0.38 to 0.39 meV, which is four spacings of the lower half of the modes. The modes have Bose–Einstein statistics, and the structure is frozen at every temperature. Anharmonicity, the long free paths of sound waves, any electrons' heat and a film's interfaces are left out.", "known_error": "It usually reads low, and it failed its check on changes. For about 35 chalcogenide glasses and films at room temperature, it gave a median of about 0.75 of the measured value, and 0.6 to 1.15 for eight in ten. Most bulk selenides read about 0.7, as did Ge₂Sb₂Te₅, the best-measured film, while one laboratory's films and two Te-rich glasses mostly read high. It followed the changes among bulk Ge–Ga–Se glasses, but among like tellurides it did worse than assuming none. Other temperatures are unchecked, and many such glasses soften or crystallise below 600 K.", "numerical_tests": "In tests on about ten chalcogenide cells, another k-point moved the value at 300 K by up to 4%, and the recommended 500 eV by about 1% at most. Leaving out the Born charges' forces lowered it by 2 to 6%. VASP's force constants, with our own sum, gave 7% more in one cell. Twice the atoms moved GeSe₂'s by −1 ± 3%.", "at_300_k_w_per_m_k": 0.153, "its_standard_error_over_the_cells": 0.004, "by_cell_at_300_k_w_per_m_k": {"1": 0.148, "2": 0.163, "3": 0.159, "4": 0.164, "5": 0.147, "6": 0.137}, "thermal_diffusivity_at_300_k_mm2_per_s": 0.118, "by_temperature_w_per_m_k": {"100 K": 0.137, "150 K": 0.146, "200 K": 0.15, "250 K": 0.152, "300 K": 0.153, "400 K": 0.154, "500 K": 0.155, "600 K": 0.155}}, "minimum_thermal_conductivity": {"method": "Cahill and Pohl's formula, for comparison, with the speeds of sound from Voigt's averages of VASP's r²SCAN+rVV10 elastic constants. For those a learned potential proposed how the ions follow a strain.", "known_error": "It reads high. For about 35 chalcogenides, the value at 300 K was a median 1.3 times the measured one, and 1.1 to 2.1 for eight in ten. Such cells' Young's moduli average about 14% under the measured ones, so the speeds are probably a little low.", "longitudinal_and_transverse_speeds_km_per_s": [2.39, 1.32], "at_300_k_w_per_m_k": 0.28, "at_high_temperature_w_per_m_k": 0.29}, "thermodynamics": {"method": "Our harmonic sums over the same r²SCAN+rVV10 modes of our DFT code, at constant volume.", "known_error": "They weren't checked against measurements. They leave out anharmonicity, expansion, the glass transition and the configurational entropy.", "heat_capacity_j_per_g_k": {"100 K": 0.208, "150 K": 0.248, "200 K": 0.267, "250 K": 0.278, "300 K": 0.284, "400 K": 0.29, "500 K": 0.293, "600 K": 0.295}, "vibrational_entropy_at_300_k_j_per_k_and_mole_of_atoms": 41.0, "zero_point_energy_mev_per_atom": 26.6}, "vibrations": {"method": "Our sums over the same harmonic r²SCAN+rVV10 modes and Allen–Feldman diffusivities of our DFT code, with the cells pooled. A participation ratio is 1 where all atoms share a mode's energy equally.", "known_error": "They weren't checked against measurements. In four cells of various glasses, VASP's wavenumbers agreed within about 5 cm⁻¹ (root mean square). So small a cell describes the lowest band poorly, and overstates a localised mode's participation ratio.", "columns": ["per cent of the modes", "their mean diffusivity in mm²/s", "per cent of the conductivity at 300 K", "their mean participation ratio at Γ", "per cent of the infrared intensity at Γ, by the Born charges of cells 1, 2, 3, 4 and 6"], "by_wavenumber_per_cm": {"0 to 20": [2.1, 0.511, 9.8, 0.37, 0.2], "20 to 40": [7.9, 0.311, 21.9, 0.42, 1.0], "40 to 60": [10.3, 0.218, 20.1, 0.44, 1.6], "60 to 80": [11.8, 0.167, 17.4, 0.46, 2.9], "80 to 100": [11.5, 0.126, 12.7, 0.45, 4.8], "100 to 120": [7.3, 0.091, 5.9, 0.38, 3.6], "120 to 140": [4.8, 0.062, 2.6, 0.27, 3.2], "140 to 160": [4.2, 0.029, 1.0, 0.16, 4.4], "160 to 180": [4.8, 0.02, 0.8, 0.13, 5.0], "180 to 200": [4.9, 0.019, 0.8, 0.11, 7.7], "200 to 220": [4.7, 0.019, 0.7, 0.11, 7.6], "220 to 240": [4.8, 0.026, 1.0, 0.14, 13.4], "240 to 260": [6.3, 0.039, 2.0, 0.17, 19.0], "260 to 280": [5.5, 0.039, 1.7, 0.17, 11.5], "280 to 300": [5.5, 0.026, 1.1, 0.13, 8.8], "300 to 320": [3.3, 0.02, 0.5, 0.1, 5.0], "320 to 340": [0.2, 0.007, 0.0, 0.05, 0.2]}}, "dielectric_response": {"method": "Perturbation theory in r²SCAN+rVV10 by our DFT code, on one shifted k-point, with the ions' part from the harmonic modes at Γ. One soft mode can dominate that part in a cell, so these are medians over cells 1, 2, 3, 4 and 6.", "known_error": "These weren't checked against measurements, and defect levels in a quenched cell's gap can inflate them. In 99 chalcogenide cells the electronic constant was a median 6% above that of a method in VASP, and the static one 9%. In cells 2, 3 and 4, the program warned that the k-points may be too few for this response.", "electronic_dielectric_constant": 8.62, "static_dielectric_constant": 13.5, "mean_born_charges_e": {"Ge": 2.23, "Se": -1.47, "Te": -0.65}}, "run_times": ["r²SCAN+rVV10 relaxation, perturbation theory with a field and Allen–Feldman sums in our DFT code, 5 runs (100 atoms): 1,033 to 1,279 s each on 16 vCPUs (AMD EPYC).", "r²SCAN+rVV10 relaxation, perturbation theory and Allen–Feldman sums in our DFT code (100 atoms): 994 s on 16 vCPUs (AMD EPYC)."]}